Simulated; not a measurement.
{"material": "amorphous Si₈₀Al₂₀ oxide", "family": "silicate glasses and oxynitrides", "design": {"base": "Si", "second": "Al", "second_percent": 20, "third": null, "third_percent": 0, "fourth": null, "fourth_percent": 0, "nitrogen": 0}, "nominal_atomic_percent": {"Al": 6.9, "O": 65.52, "Si": 27.59}, "method": "The learned potential PET-MAD-S 1.6 cooled 6 melts of about 100 atoms (starting temperature 4100 to 4400 K) at 90 to 97 K/ps, with its pressure corrected to DFT's, to 45% of their starting temperature, and then to 300 K in a few ps. r²SCAN+rVV10 then relaxed each glass's atoms and volume at 0 K. Springs kept the hot anions from pairing. So fast a quench leaves more disorder than a real glass has, and the composition may really crystallise or unmix. VASP then calculated the cells in r²SCAN+rVV10 at one k-point, without spin. A cell counts as relaxed if no force is over 0.15 eV/Å. A learned potential proposes how the ions follow a strain or a field, and directions in which it slides are pinned. That can leave one cell's modulus a fifth too high. The moduli are Voigt's averages, an upper bound. Neighbours are counted within 1.32 times the cation's usual distance to its three nearest anions, and their means are over the cations. The mean bond length averages each kind of bond's median. The formation energy is from the elements' crystals and molecules, whose runs had their own cutoff and k-meshes, with no correction. The electrons' responses are plain r²SCAN's. The spectrum is of independent electrons on a finer mesh, with the empty bands raised by HSE06's shift. Tauc's line is fitted where α is 30,000 to 200,000 per cm, and no gap is given where it ends well below the cells' lowest transitions. The index is at 633 nm, from ε∞ in a finite field, with that spectrum's dispersion.", "check_against_measurements": {"summary": "Against measurements on dense films and bulk glasses of oxides and oxynitrides, this method's mean error, and its root-mean-square error in a change, were: density 1% low and 5% (45 cases); Young's modulus 18% low and 21% (29 cases); index 1% high and 3% (34 cases); dielectric constant κ 3% low and 37% (76 cases); Tauc gap 13% low and 23% (31 cases, and 1 with no value). Over amorphous materials of all sorts, they were 1% high and 2% for 50 bond lengths, and 1% high and 13% for 53 coordination numbers. No formation energy or thermal conductivity was compared.", "properties": {"density": {"bar": "met", "least_change_taken_as_resolved": "12%"}, "Young's modulus": {"bar": "missed, with an error in a change of 21% (23% among films), against a bar of 11% and 64% for predicting no change", "least_change_taken_as_resolved": "26%"}, "refractive index": {"bar": "missed, with an error in a change of 4.1% among films, against a bar of 3.5% and 19% for predicting no change", "least_change_taken_as_resolved": "7%"}, "dielectric constant κ": {"bar": "missed, with an error in a change of 37% (45% among films), against a bar of 15% and 90% for predicting no change", "least_change_taken_as_resolved": "57%"}, "Tauc gap": {"bar": "missed, with an error in a change of 23%, against a bar of 9% and 39% for predicting no change", "least_change_taken_as_resolved": "26%"}, "mean bond length": {"bar": "missed, with an error in a change of 2.7% among films, against a bar of 2% and 22% for predicting no change", "least_change_taken_as_resolved": "4%"}, "mean coordination number": {"bar": "missed, with an error in a change of 13% (15% among films), against a bar of 10% and 69% for predicting no change", "least_change_taken_as_resolved": "17%"}}}, "density_g_per_cm3": {"mean": 2.306, "standard_error": 0.031, "cells": 6}, "youngs_modulus_gpa": {"mean": 72.489, "standard_error": 4.019, "cells": 6}, "refractive_index": {"mean": 1.48, "standard_error": 0.009, "cells": 4}, "static_dielectric_constant": {"mean": 4.249, "standard_error": 0.092, "cells": 4}, "tauc_gap_ev": {"mean": 7.054, "standard_error": 0.077, "cells": 4}, "mean_coordination": {"mean": 4.058, "standard_error": 0.016, "cells": 6}, "mean_bond_length_angstrom": {"mean": 1.65, "standard_error": 0.001, "cells": 6}, "formation_energy_ev_per_atom": {"mean": -2.997, "standard_error": 0.009, "cells": 6}, "reuss_lower_bound_on_youngs_modulus_gpa": 64.302, "neighbours": {"Al": {"O": {"number": 4.214, "median_distance_angstrom": 1.766}}, "O": {"Al": {"number": 0.448, "median_distance_angstrom": 1.766}, "Si": {"number": 1.689, "median_distance_angstrom": 1.619}}, "Si": {"O": {"number": 4.018, "median_distance_angstrom": 1.619}}}, "spectrum": {"note": "Near and below the gap it includes the defect states that so fast a quench leaves.", "photon_energy_ev": [6.1, 6.6, 7.1, 7.6, 8.1, 8.6, 9.1, 9.6, 10.1], "epsilon_2": [0.001, 0.004, 0.024, 0.074, 0.154, 0.276, 0.445, 0.659, 0.937]}, "notes_on_the_results": {"remarks": ["HSE06's highest filled and lowest empty levels at Γ, which may be a defect's, lie 6.58, 6.36, 5.90, 6.45 eV apart in the cells. It puts the six levels on each side of the gap 1.12 eV further apart, on average, than r²SCAN does.", "Tauc's line is fitted to the cells' mean r²SCAN spectrum of independent electrons, raised by that much, where α is 30,000 to 200,000 cm⁻¹. α first reaches 10,000 cm⁻¹ at 7.35 eV and 100,000 cm⁻¹ at 8.95 eV.", "The cells' own indices are 1.453, 1.490, 1.485, 1.493, and those cells' mean density is 2.279 g/cm³."]}, "run_times": ["melt and quench on the learned potential PET-MAD-S 1.6 (with VASP's single points, to correct its pressure), 5 runs (96 to 104 atoms): 5,149 to 7,166 s each on 4 vCPUs (AMD EPYC).", "r²SCAN+rVV10 relaxation in VASP, 6 runs (96 to 104 atoms): 225 to 411 s each on 16 vCPUs (AMD EPYC, Intel Xeon).", "r²SCAN response to a field in VASP, 4 runs (96 to 104 atoms): 1,083 to 2,216 s each on 16 vCPUs (AMD EPYC).", "r²SCAN response to a field in VASP (again, by damped steps, as the Born charges had missed their sum rule), 2 runs (96 to 104 atoms): 1,310 to 2,648 s each on 16 vCPUs (AMD EPYC).", "r²SCAN+rVV10 force constants in VASP, 4 runs (96 to 104 atoms): 459 to 755 s each on 16 vCPUs (AMD EPYC).", "r²SCAN+rVV10 elastic constants in VASP, 6 runs (96 to 104 atoms): 609 to 1,223 s each on 16 vCPUs (AMD EPYC, Intel Xeon).", "HSE06 levels in VASP, 4 runs (96 to 104 atoms): 126 to 217 s each on 16 vCPUs (AMD EPYC).", "r²SCAN optical spectrum in VASP, 4 runs (96 to 104 atoms): 370 to 792 s each on 16 vCPUs (AMD EPYC, Intel Xeon).", "melt and quench on the learned potential PET-MAD-S 1.6 (104 atoms): 3,720 s on 4 vCPUs (Intel Xeon)."]}